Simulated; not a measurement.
{"formula": "BiB3O6", "space_group": "Pca2_1", "property": "phonon spectrum", "method": {"name": "harmonic phonons by finite displacements in r²SCAN", "program": "The DFT code for the forces and phonopy 4.13 for the interpolation, with our own scripts for the force constants and sums", "known_error": "In our tests of r²SCAN on insulators without moments, the highest optical frequency at Γ, without any longitudinal shift, was typically 1.3% from the measured one (91 crystals) and the entropy at 298 K 1.2% (62), with nine in ten within about 6 and 4%, but one soft polar mode was 30% too low."}, "notes": ["The force constants are from frozen waves at 8 distinct wavevectors, on a superlattice that is at least 8 Å across.", "The LO–TO splitting is from Born charges and ε∞ found by perturbation theory with r²SCAN.", "The optical frequencies at Γ are without the shift of the longitudinal modes.", "On a superlattice under 10 Å across the displacements may be off by 5% or more, since it has few of the long waves on which they rest.", "The sums over the modes are given whether or not the crystal survives to each temperature, and leave out anharmonicity and thermal expansion.", "An instability between the calculated wavevectors could be missed, as could a weak one to a uniform strain.", "The Debye temperature is that of a Debye spectrum with the same mean frequency, and can lie far from the usual one, which rests on the sound waves.", "The dispersion's lines are in the reciprocal axes of the conventional cell, and run from Γ up to the wave that doubles the primitive cell. A point with * is interpolated, which is least sure for the lowest branches, and can make a real mode imaginary. At ζ = 0 the longitudinal modes have their shift for that direction. On a superlattice under 10 Å across, a low mode with * can be off by half or more, as one was in our test of HfVGe. Only the lowest and the highest modes are listed, and … stands for the rest.", "Wavevectors q are in the reciprocal axes of the conventional cell.", "The vibrations are calculated without spin–orbit coupling, which can shift them with such heavy atoms.", "The remaining notes are on the crystal's structure and ground state.", "With spin–orbit coupling a gap in r²SCAN is usually too narrow, so it needn't be nearer the real one than the gap without."], "structure": {"cell": {"a": 18.464, "b": 4.461, "c": 4.288}, "sites": [["Bi", "4a", 0.1622, 0.1548, 0], ["B", "4a", 0.0016, 0.8245, 0.0808], ["B", "4a", 0.0723, 0.6717, 0.5529], ["B", "4a", 0.2128, 0.634, 0.5298], ["O", "4a", 0.0181, 0.8722, 0.7263], ["O", "4a", 0.0602, 0.3617, 0.628], ["O", "4a", 0.0679, 0.7365, 0.2231], ["O", "4a", 0.1458, 0.7572, 0.6621], ["O", "4a", 0.2116, 0.3093, 0.5374], ["O", "4a", 0.2244, 0.7466, 0.2114]], "relaxed_in": "r²SCAN", "starting_structure": "a calculated one from the Materials Project"}, "values": {"has_imaginary_modes": false, "highest_frequency_cm-1": 1331, "optical_frequencies_at_gamma_cm-1": [47, 50, 72, 72, 74, 76, 92, 100, 113, 113, 118, 121, 127, 128, 168, 185, 206, 227, 231, 232, 237, 247, 252, 273, 295, 296, 304, 314, 329, 330, 338, 362, 366, 394, 394, 395, 403, 414, 417, 467, 467, 488, 489, 498, 499, 499, 514, 529, 532, 532, 546, 559, 567, 580, 590, 603, 606, 609, 617, 621, 624, 632, 633, 667, 700, 705, 708, 721, 727, 734, 741, 748, 767, 770, 778, 789, 789, 803, 806, 810, 811, 871, 874, 878, 878, 886, 900, 901, 917, 930, 930, 934, 946, 954, 958, 968, 974, 980, 984, 1008, 1008, 1010, 1025, 1036, 1039, 1040, 1040, 1043, 1074, 1085, 1087, 1090, 1091, 1126, 1128, 1247, 1328], "highest_longitudinal_frequency_at_gamma_cm-1": 1331, "frequencies_at_zone_boundary_cm-1": {"q = (1/2, 0, 0)": [31, 31, 35, 35, 58, 58, 74, 74, 78, 78, 109, 109, 116, 116, 126, 126, 175, 175, 194, 194, 227, 227, 235, 235, 249, 249, 289, 289, 309, 309, 312, 312, 336, 336, 367, 367, 393, 393, 402, 402, 416, 416, 467, 467, 488, 488, 499, 499, 510, 510, 524, 524, 542, 542, 568, 568, 589, 589, 593, 593, 617, 617, 623, 623, 633, 633, 685, 685, 708, 708, 723, 723, 740, 740, 763, 763, 776, 776, 788, 788, 805, 805, 812, 812, 875, 875, 878, 878, 901, 901, 912, 912, 931, 931, 944, 944, 959, 959, 979, 979, 989, 989, 1010, 1010, 1023, 1023, 1038, 1038, 1042, 1042, 1075, 1075, 1087, 1087, 1091, 1091, 1127, 1127, 1328, 1328], "q = (0, 1/2, 0)": [58, 59, 61, 65, 77, 78, 94, 97, 98, 99, 135, 142, 165, 165, 175, 180, 195, 198, 226, 234, 241, 257, 260, 272, 273, 276, 278, 302, 307, 319, 324, 346, 353, 357, 364, 388, 391, 396, 410, 411, 412, 413, 426, 430, 440, 450, 472, 505, 506, 512, 520, 524, 533, 540, 540, 565, 573, 588, 594, 599, 606, 612, 619, 638, 641, 645, 651, 677, 689, 696, 706, 708, 719, 727, 735, 762, 764, 765, 772, 786, 790, 795, 798, 806, 853, 865, 873, 878, 890, 892, 900, 913, 927, 938, 952, 955, 961, 968, 970, 987, 989, 989, 999, 1007, 1009, 1021, 1034, 1047, 1053, 1072, 1093, 1099, 1115, 1128, 1161, 1172, 1174, 1193, 1232, 1246], "q = (1/2, 1/2, 0)": [58, 58, 63, 63, 77, 77, 96, 96, 99, 99, 137, 137, 165, 165, 184, 184, 196, 196, 219, 219, 253, 253, 270, 270, 275, 275, 291, 291, 307, 307, 336, 336, 359, 359, 373, 373, 395, 395, 408, 408, 414, 414, 430, 430, 442, 442, 486, 486, 516, 516, 521, 521, 535, 535, 549, 549, 588, 588, 594, 594, 604, 604, 632, 632, 640, 640, 667, 667, 689, 689, 710, 710, 721, 721, 748, 748, 765, 765, 780, 780, 791, 791, 803, 803, 858, 858, 876, 876, 890, 890, 907, 907, 939, 939, 944, 944, 967, 967, 977, 977, 995, 995, 1001, 1001, 1014, 1014, 1037, 1037, 1066, 1066, 1096, 1096, 1120, 1120, 1169, 1169, 1181, 1181, 1240, 1240], "q = (0, 1/2, 1/2)": [66, 66, 68, 68, 95, 95, 96, 96, 108, 108, 109, 109, 189, 189, 197, 197, 252, 252, 253, 253, 277, 277, 284, 284, 314, 314, 315, 315, 346, 346, 351, 351, 360, 360, 379, 379, 423, 423, 428, 428, 446, 446, 450, 450, 469, 469, 469, 469, 494, 494, 504, 504, 541, 541, 550, 550, 583, 583, 586, 586, 596, 596, 599, 599, 629, 629, 651, 651, 673, 673, 690, 690, 706, 706, 709, 709, 747, 747, 754, 754, 794, 794, 800, 800, 850, 850, 854, 854, 885, 885, 890, 890, 930, 930, 930, 930, 960, 960, 965, 965, 1037, 1037, 1038, 1038, 1072, 1072, 1072, 1072, 1104, 1104, 1104, 1104, 1134, 1134, 1134, 1134, 1205, 1205, 1205, 1205], "q = (1/2, 1/2, 1/2)": [67, 67, 67, 67, 95, 95, 95, 95, 109, 109, 109, 109, 193, 193, 193, 193, 253, 253, 253, 253, 280, 280, 280, 280, 315, 315, 315, 315, 349, 349, 349, 349, 370, 370, 370, 370, 425, 425, 425, 425, 448, 448, 448, 448, 469, 469, 469, 469, 499, 499, 499, 499, 545, 545, 545, 545, 583, 583, 583, 583, 598, 598, 598, 598, 639, 639, 639, 639, 683, 683, 683, 683, 708, 708, 708, 708, 750, 750, 750, 750, 797, 797, 797, 797, 852, 852, 852, 852, 887, 887, 887, 887, 930, 930, 930, 930, 963, 963, 963, 963, 1037, 1037, 1037, 1037, 1072, 1072, 1072, 1072, 1104, 1104, 1104, 1104, 1134, 1134, 1134, 1134, 1205, 1205, 1205, 1205], "q = (0, 0, 1/2)": [69, 69, 73, 73, 84, 84, 84, 84, 135, 135, 135, 135, 182, 182, 191, 191, 207, 207, 217, 217, 232, 232, 254, 254, 277, 277, 278, 278, 292, 292, 320, 320, 382, 382, 385, 385, 409, 409, 417, 417, 448, 448, 456, 456, 475, 475, 479, 479, 508, 508, 511, 511, 539, 539, 541, 541, 581, 581, 591, 591, 628, 628, 635, 635, 658, 658, 663, 663, 685, 685, 686, 686, 720, 720, 724, 724, 748, 748, 748, 748, 789, 789, 806, 806, 826, 826, 848, 848, 912, 912, 924, 924, 937, 937, 946, 946, 962, 962, 969, 969, 1022, 1022, 1027, 1027, 1049, 1049, 1051, 1051, 1081, 1081, 1084, 1084, 1152, 1152, 1155, 1155, 1183, 1183, 1184, 1184], "q = (1/2, 0, 1/2)": [71, 71, 71, 71, 84, 84, 84, 84, 135, 135, 135, 135, 186, 186, 186, 186, 212, 212, 212, 212, 239, 239, 239, 239, 281, 281, 281, 281, 306, 306, 306, 306, 383, 383, 383, 383, 413, 413, 413, 413, 453, 453, 453, 453, 477, 477, 477, 477, 509, 509, 509, 509, 540, 540, 540, 540, 586, 586, 586, 586, 632, 632, 632, 632, 660, 660, 660, 660, 686, 686, 686, 686, 722, 722, 722, 722, 748, 748, 748, 748, 796, 796, 796, 796, 839, 839, 839, 839, 919, 919, 919, 919, 940, 940, 940, 940, 966, 966, 966, 966, 1024, 1024, 1024, 1024, 1050, 1050, 1050, 1050, 1082, 1082, 1082, 1082, 1154, 1154, 1154, 1154, 1183, 1183, 1183, 1183]}, "dispersion_cm-1": {"(ζ, 0, 0)": {"ζ = 0": [0, 0, 0, 47, 50, 72, 73, 74, 76, 92, 100, 113, 113, 121, 127, 128, 168, "…", 1090, 1091, 1126, 1128, 1328, 1328], "ζ = 1/4*": [17, 19, 31, 44, 45, 71, 74, 74, 75, 85, 103, 112, 114, 122, 123, "…", 1090, 1091, 1126, 1128, 1328, 1328], "ζ = 1/2": [31, 31, 35, 35, 58, 58, 73, 73, 78, 78, 109, 109, 116, 116, 126, 126, 175, 175, 194, 194, 227, 227, 235, 235, 249, 249, 289, 289, 309, 309, "…", 1075, 1075, 1087, 1087, 1091, 1091, 1127, 1127, 1328, 1328]}, "(0, ζ, 0)": {"ζ = 0": [0, 0, 0, 47, 50, 72, 73, 74, 76, 92, 100, 113, 118, 121, 127, 128, 139, "…", 1126, 1128, 1207, 1247, 1331], "ζ = 1/4*": [50, 51, 53, 69, 73, 76, 84, 89, 98, 102, 116, 118, 137, 139, 159, "…", 1134, 1185, 1223, 1224, 1257], "ζ = 1/2": [58, 59, 61, 65, 77, 78, 94, 97, 98, 99, 135, 142, 165, 165, 175, "…", 1172, 1174, 1193, 1232, 1246]}, "(0, 0, ζ)": {"ζ = 0": [0, 0, 0, 47, 52, 72, 73, 74, 76, 92, 113, 113, 118, 121, 125, 127, 148, "…", 1100, 1128, 1168, 1247, 1328], "ζ = 1/4*": [52, 61, 61, 67, 72, 80, 83, 87, 106, 120, 128, 131, 148, 155, 163, "…", 1123, 1161, 1171, 1220, 1242], "ζ = 1/2": [69, 69, 73, 73, 84, 84, 84, 84, 135, 135, 135, 135, 182, 182, 191, 191, 207, 207, 217, 217, 233, 233, 254, 254, 277, 277, 278, 278, 292, 292, 320, 320, "…", 1084, 1084, 1152, 1152, 1155, 1155, 1183, 1183, 1184, 1184]}}, "density_of_states": {"bin_width_cm-1": 100, "percent_of_modes": [7, 7, 9, 9, 9, 9, 9, 10, 7, 9, 9, 5, 2, 0]}, "mean_frequency_cm-1": 608, "mean_frequency_by_element_cm-1": {"Bi": 97, "B": 839, "O": 578}, "debye_temperature_of_the_mean_frequency_K": 1167, "widest_gap_cm-1": 0, "zero_point_energy_meV_per_atom": 113.2, "vibrational_free_energy_meV_per_atom": {"50 K": 113, "100 K": 112, "200 K": 107, "298 K": 97, "600 K": 40, "1000 K": -83}, "vibrational_entropy_J_per_K_mol_atoms": {"50 K": 0.9, "100 K": 2.9, "200 K": 7.3, "298 K": 11.8, "600 K": 23.8, "1000 K": 34.9}, "isochoric_heat_capacity_J_per_K_mol_atoms": {"50 K": 1.8, "100 K": 4.2, "200 K": 9.1, "298 K": 13.4, "600 K": 20.3, "1000 K": 23.0}, "isochoric_specific_heat_at_298_K_J_per_g_K": 0.397, "mean_on_site_force_constant_N_per_m": {"Bi": 167, "B": 496, "O": 386}, "rms_displacement_along_one_axis_at_298_K_Å": {"Bi": 0.074, "B": 0.06, "O": 0.066}, "rms_displacement_along_one_axis_at_0_K_Å": {"Bi": 0.031, "B": 0.048, "O": 0.049}, "rms_displacement_by_axis_at_298_K_Å": {"Bi": {"a": 0.077, "b": 0.069, "c": 0.076}, "B": {"a": 0.06, "b": 0.061, "c": 0.059}, "O": {"a": 0.065, "b": 0.068, "c": 0.065}}}, "measured": ["Measured on BiB3O6 (C2): heat capacity 169 J/(mol K) (323 K).", "Measured on Bi(BO2)3 (C2): highest zone-centre phonon 1484 cm⁻¹ (single crystal, 300 K, polarized infrared reflectivity)."], "ground_state": {"method": "r²SCAN", "program": "dft", "energy_above_hull_meV_per_atom": 0, "magnetic_order": "none"}, "notes_on_the_results": {"notes": ["The zone's boundary is listed only where a wave doubles the cell. The softest mode there has 74% of its kinetic energy on Bi and 20% on O. Bi moves furthest.", "The spectrum has no gap wider than 6 cm⁻¹.", "The remaining notes are on the crystal's structure and ground state.", "Without spin–orbit coupling, a wide gap in r²SCAN of an oxide of Bi is typically within about 10% of the measured edge of absorption."]}, "run_times": {"this_property": ["r²SCAN single point, 271 runs: from 20 s (40 atoms, 64 k-points) to 1.8 min (80 atoms, 32 k-points) on 16 vCPUs, summing to 4.5 h.", "r²SCAN DFPT permittivity and Born charges with their ground state (40 atoms, 30 k-points, further k-points of its own for the field's response): 37 s on 16 vCPUs (AMD EPYC).", "phonopy, phonon spectrum and thermal properties from given force constants (40 atoms): 12 s on 4 vCPUs (AMD EPYC).", "phonopy, phonon density of states from given force constants (40 atoms): 5 s on 4 vCPUs (AMD EPYC).", "phonopy, phonon dispersion from given force constants (40 atoms): 2 s on 4 vCPUs (AMD EPYC).", "Together these used 72 vCPU-hours."]}}